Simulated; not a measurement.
{"formula": "Cs2Hg5", "space_group": "C2/m", "property": "relaxed structure and formation energy", "method": {"name": "r²SCAN", "program": "dft", "known_error": "On alloys and other crystals with few anions or none in our tests, it missed measured formation enthalpies by 0.05 eV per atom and volumes by 1.5% on average. Its competing phases and elements may have used any of our builds. Put on one zero, their energies agreed within 0.13 meV per atom in nine of ten, but about one magnetic run in fifty ended in another state."}, "notes": ["A learned potential took the relaxation's first steps, and DFT finished it. No distortion of lower symmetry was looked for, except any that an order of spins or orbitals brings, so the crystal may be unstable against one.", "The values with spin–orbit coupling rest on a further run, with no atom moved. All the others leave it out.", "The hull is built from a list of measured and predicted phases of these elements, in the same method. Most of those were relaxed by a learned potential and then loosely by DFT, which in a few left the potential's cell as it was.", "The states at the Fermi level are averaged over about 0.1 eV.", "A label such as Hg1 counts that element's sites, in the structure's order.", "The formation energy is relative to bcc Cs and solid Hg.", "Our list of phases has no other structure of this formula, so none was compared."], "structure": {"cell": {"a": 12.207, "b": 5.689, "c": 7.701, "beta": 104.32}, "sites": [["Cs", "4i", 0.3632, 0, 0.2141], ["Hg", "2a", 0, 0, 0], ["Hg", "4i", 0.0997, 0, 0.4094], ["Hg", "4i", 0.3233, 0, 0.6961]], "relaxed_in": "r²SCAN", "before_relaxation": {"source": "a calculated one from the Alexandria database", "space_group": "C2/m", "cell": {"a": 12.471, "b": 5.74, "c": 7.901, "beta": 104.24}, "sites": [["Cs", "4i", 0.3643, 0, 0.2186], ["Hg", "2a", 0, 0, 0], ["Hg", "4i", 0.1008, 0, 0.4105], ["Hg", "4i", 0.324, 0, 0.7042]]}}, "values": {"formation_energy_eV_per_atom": -0.269, "energy_above_hull_meV_per_atom": 7, "cohesive_energy_eV_per_atom": 0.79, "band_gap_eV": 0.0, "states_at_fermi_level_per_eV_per_atom": 0.42, "unenhanced_sommerfeld_coefficient_mJ_per_K2_per_mol_of_atoms": 0.99, "density_g_per_cm3": 8.13, "volume_Å3_per_atom": 37.01, "magnetic_order": "none", "formation_energy_with_spin_orbit_eV_per_atom": -0.272, "band_gap_with_spin_orbit_eV": 0.0, "states_at_fermi_level_with_spin_orbit_per_eV_per_atom": 0.43, "dimensions_of_bonding": 3, "is_polar": false, "nearest_neighbours_Å": {"Hg–Hg": 3.06, "Cs–Hg": 3.72}, "neighbours": {"Cs": "13 Hg at 3.72 to 4.33 Å and 3 Cs (2 at 4.70 and 1 at 4.82 Å)", "Hg1": "2 Hg at 3.09 Å (180° apart) and 6 Cs (4 at 3.87 and 2 at 4.33 Å) [4 more Hg at 3.97 Å]", "Hg2": "5 Hg (1 at 3.06, 2 at 3.09 and 2 at 3.16 Å) and 5 Cs (1 at 3.87, 2 at 4.01 and 2 at 4.07 Å)", "Hg3": "3 Hg (1 at 3.06 and 2 at 3.16 Å) and 5 Cs at 3.72 to 3.90 Å"}, "lowest_mixture_of_other_formulas": [{"formula": "CsHg2", "space_group": "Imma", "share_of_atoms": 0.619, "formation_energy_eV_per_atom": -0.29, "structure_is_from": "the Materials Project"}, {"formula": "Cs5Hg19", "space_group": "I4/m", "share_of_atoms": 0.381, "formation_energy_eV_per_atom": -0.252, "structure_is_from": "the Materials Project"}], "energy_above_that_mixture_meV_per_atom": 7}, "notes_on_the_results": {"notes": ["The relaxed crystal is itself among the listed phases, one from Alexandria.", "No lower state came from starting with parallel spins."]}, "run_times": {"relaxation_and_ground_state": ["The learned potential PET-MAD, first guess at the structure, which DFT may not use (7 atoms): 12 s on 4 vCPUs (Intel Xeon).", "r²SCAN single point, 4 runs (7 atoms): from 11 s (36 k-points, spin-polarised) to 22 s (144 k-points, spin-polarised, light settings) on 4 vCPUs (Intel Xeon), summing to 64 s.", "r²SCAN relaxation, 2 runs (7 atoms): 16 s (162 k-points, 6 steps) and 18 s (384 k-points, 5 steps) on 16 vCPUs (Intel Xeon).", "r²SCAN single point with band energies (7 atoms, 192 k-points, bands at 282 k-points): 17 s on 16 vCPUs (Intel Xeon).", "r²SCAN single point with density of states (7 atoms, 75 k-points, 600-point k-mesh for the density of states): 11 s on 16 vCPUs (Intel Xeon).", "r²SCAN+SOC single point with density of states (7 atoms, 75 k-points, 600-point k-mesh for the density of states): 42 s on 16 vCPUs (Intel Xeon).", "Together these used 33 vCPU-minutes."]}}